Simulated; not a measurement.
{"formula": "KAgNpTe3", "space_group": "Cmcm", "property": "magnetic ground state among collinear orders", "method": {"name": "r²SCAN+rVV10", "program": "dft", "known_error": "On compounds of Ce, Yb and the actinides in our tests, it told rightly whether a magnet has a net moment or is an antiferromagnet in 29 of 41, and gave moments to 30 of 43 that have no magnetic order."}, "notes": ["The moments are spins alone, and a site's is that within a sphere whose radius is about 0.4 of its atom's shortest bond.", "The values with spin–orbit coupling rest on a further run, with no atom moved and the spins started along c. All the others leave it out. A small change in an actinide's spin doesn't show that the coupling matters little.", "A partly filled 5f shell has several states in r²SCAN, and a calculation can end in one that is up to 0.1 eV per atom above the lowest, with another gap and another ranking of the magnetic orders.", "The moments on neptunium are the spins alone, without the orbital moment, which opposes the spin and is usually as large or larger. The real moments on neptunium, and their order, may be quite different, or they may vanish.", "The fillings of the 5f orbitals in these states weren't compared, so some of the difference between them may not be a coupling of the spins.", "With moments on an open 5f shell, the gap in r²SCAN+rVV10 was typically one to two thirds of HSE06's in our tests, both without spin–orbit coupling, which may narrow them."], "caution": "Some of these results are doubtful; see the notes after them.", "structure": {"cell": {"a": 4.441, "b": 15.254, "c": 11.47}, "sites": [["K", "4c", 0, 0.2459, 0.25], ["Ag", "4c", 0, 0.537, 0.25], ["Np", "4a", 0, 0, 0], ["Te", "4c", 0, 0.9257, 0.25], ["Te", "8f", 0, 0.3647, 0.5479]], "relaxed_in": "r²SCAN+rVV10", "starting_structure": "a calculated one, made by putting other elements into a structure from the Materials Project or the Crystallography Open Database and relaxing it with the learned potential PET-OMat"}, "values": {"magnetic_order": "antiferromagnetic", "kind_of_order_is_decided_in_this_method": true, "net_moment_μB_per_formula_unit": 0.0, "site_moments_μB": {"Np": [3.36, -3.36]}, "with_spin_orbit": {"sizes_of_spin_moments_μB": {"Np": 3.18}}, "without_it_on_the_same_k_points": {"sizes_of_spin_moments_μB": {"Np": 3.36}}, "list_of_orders": [{"order": "the ground state's order (spins opposed in all of the Np–Np pairs at 4.44 Å, all at 5.78 Å and half at 7.92 Å)", "energy_meV_per_magnetic_atom": -55}, {"order": "spins opposed in all of the Np–Np pairs at 4.44 Å, half at 5.78 Å and half at 7.92 Å", "energy_meV_per_magnetic_atom": -54}, {"order": "spins opposed in none of the Np–Np pairs at 4.44 Å, none at 5.78 Å and all at 7.92 Å", "energy_meV_per_magnetic_atom": -9.7}, {"order": "spins opposed in none of the Np–Np pairs at 4.44 Å, half at 5.78 Å and all at 7.92 Å", "energy_meV_per_magnetic_atom": -5.6}, {"order": "parallel spins", "energy_meV_per_magnetic_atom": 0}]}, "ground_state": {"method": "r²SCAN+rVV10", "program": "dft", "energy_above_hull_meV_per_atom": 9}, "notes_on_the_results": {"notes": ["By their coarse meshes of k-points, the list's energies can be several meV off.", "Spins are opposed in all of the Np–Np pairs at 4.44 Å and in all at 5.74 Å. The spins form alternating (112) layers, 3.4 Å apart.", "This is the lowest state found from nine collinear starts. The list's distances and energies, per Np, are from rougher runs with fewer k-points, on the structure relaxed from parallel spins. With the two compared states relaxed and with the full k-points, this state lies 62 meV per Np below parallel spins. The list leaves out further states, from −1.4 up. In the list, the states at −9.7, −5.6 and 0 are metals.", "The ground state's band edges weren't searched for again with spin–orbit coupling, so its gap with that may be too wide."]}}